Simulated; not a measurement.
{"formula": "Y4SiCSb", "space_group": "Cmcm", "property": "orbital make-up of the electronic states", "method": {"name": "r²SCAN, with Löwdin's projections of the states", "program": "our DFT code", "known_error": "In our tests on 61 crystals, our DFT code and VASP agreed within 0.05 eV on a centre and 1 point on a share nine times in ten, but another choice of orbitals often changes a share by 10 to 60% of itself, and typically moves a centre by 0.1 eV, or by 0.3 for an early metal's d and 0.7 for a metal's p."}, "notes": ["Our DFT code projects the states on free atoms' orbitals, made orthogonal by Löwdin's method, and our own script averages over energy, so counts and shares are approximate.", "A shell's centre is the mean energy of the middle 80% of its filled states, over all its element's atoms, and its marks are the means around their 10% and 90% points. Its count includes its share of the bonds, so a formally empty shell has one too.", "Energies are from the Fermi level, and states are counted down to −17 eV. A shell may have gaps between its marks, so its centre is a mean and needn't be a level. Weight in a distant band can pull a mark far out, and the centre too.", "Densities of states are of both spins, and are converged to about 5%, except beside narrow peaks and in dips. Those at the Fermi level are averaged over about 0.1 eV, so beside a steep edge they take in its tail.", "The rest of the states lies in shells that aren't named, such as most elements' outer s, or in no orbital, as between the atoms. Most metals' empty p shells aren't projected on, so their neighbours' counts and shares take in part of that weight.", "The d shell of Y is wide enough to take in part of the neighbours' states, so its weight in the filled states and at the Fermi level can be too high.", "These states are calculated without spin–orbit coupling, which would split Sb 5p."], "values": {"filled_shells": {"Y 4d": {"electrons_per_atom": 2.0, "centre_eV": null, "lower_mark_eV": null, "upper_mark_eV": -0.7}, "Si 3p": {"electrons_per_atom": 3.4, "centre_eV": -2.14, "lower_mark_eV": -3.5, "upper_mark_eV": -1.4}, "C 2p": {"electrons_per_atom": 3.3, "centre_eV": -2.72, "lower_mark_eV": -4.2, "upper_mark_eV": -1.6}, "Sb 5s": {"electrons_per_atom": 1.5, "centre_eV": -10.15, "lower_mark_eV": -10.4, "upper_mark_eV": -9.4}, "Sb 5p": {"electrons_per_atom": 3.9, "centre_eV": -3.38, "lower_mark_eV": -4.3, "upper_mark_eV": -2.3}}, "states_at_the_fermi_level_per_eV_per_atom": 0.55, "mean_states_per_eV_per_atom_in_ranges_from_the_fermi_level": {"−1.5 to 0 eV": 0.19, "−0.3 to 0 eV": 0.37, "0 to 0.3 eV": 0.81, "0 to 1.5 eV": 0.78}, "shares_at_the_fermi_level_percent": {"Y 4d": 88, "Si 3p": 3, "C 2p": 2, "Sb 5p": 1, "the rest": 5}, "states_at_the_fermi_level_per_eV_per_atom_of_its_element": {"Y 4d": 0.84, "Si 3p": 0.1, "C 2p": 0.081, "Sb 5s": 0.008, "Sb 5p": 0.053}}, "structure": {"cell": {"a": 6.692, "b": 15.389, "c": 6.704}, "sites": [["Y", "4c", 0, 0.0817, 0.25], ["Y", "4c", 0, 0.4086, 0.25], ["Y", "8d", 0.25, 0.25, 0], ["Si", "4c", 0, 0.8857, 0.25], ["C", "4c", 0, 0.2474, 0.25], ["Sb", "4c", 0, 0.607, 0.25]], "relaxed_in": "r²SCAN", "starting_structure": "a calculated one from the Alexandria database"}, "ground_state": {"method": "r²SCAN", "program": "our DFT code", "energy_above_hull_meV_per_atom": 45, "magnetic_order": "none"}, "notes_on_the_results": {"notes": ["Part of Y 4d lies far down, among the s bands, which pull its lower mark down to −7.9 eV, and can pull its centre too, which comes out at −2.89 eV, so neither is given as a value.", "Within 1.5 eV of the Fermi level the density of states, per eV and atom and averaged over about 0.1 eV, is highest (1.31) at the upper end of that range. Within 1.5 eV of the Fermi level it is lowest (0.049) at −0.65 eV."]}, "run_times": {"this_property": ["Our DFT code, r²SCAN single point with density of states (14 atoms, 6×6×6 k-mesh, 1,210-point k-mesh for the density of states): 52 s on 16 vCPUs (AMD EPYC)."]}}